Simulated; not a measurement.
{"layers_of": "NH2", "formula": "H2N", "series": "Only the coverage changes.", "face": "Ni₂Al₃(10-11)", "about": "Part of a network of reactions for the thermal atomic layer deposition of Ni2Al3 on itself. The slab was cut from the crystal at rev-vdW-DF2's lattice (a = 4.023, c = 4.895 Å), and is 8.5 Å thick, with its lowest 56% of atoms held and Al outermost. In rev-vdW-DF2 it had the lowest surface energy of 27 endings of 9 low-index faces that aren't polar, each in its smallest cell, at chemical potentials midway between those of the film's equilibria with its two neighbouring solids. In rev-vdW-DF2's tests of this slab with Cl, CO and an adatom, a finer k-mesh than the energies' moved an energy of adsorption by up to 0.01 eV (0.9%), a wider cell (where the site was the same) by 0.01 eV (0.9%), and more held layers by 0.04 eV (2.9%), where the percentages are of those energies' mean size.", "method": "Plane-wave PAW DFT in our DFT code. rev-vdW-DF2 made the structures and vibrations, from starts that learned potentials proposed, and r²SCAN+rVV10, optB88-vdW and RPBE are single points on those structures. optB88-vdW is close kin to rev-vdW-DF2, so their agreement shows little. RPBE has no dispersion, so it binds large fragments too weakly, to the slab and to each other. A star marks what is adsorbed. Energies are electronic, with no zero-point energy unless they say so. PET-MAD ran with D3 dispersion. The slab is Al60Ni30, with its lowest 50 atoms held, in a cell of 1.21 nm² by 25 Å, with a dipole correction. Its k-mesh is 2×2 shifted for structures and 3×3 for energies, which are extrapolated from a Gaussian smearing of 0.2 eV. Each energy had a search for lower electronic states. rev-vdW-DF2's also tested for a magnet, and the other methods have spin only where it found one. Each layer is the lowest that was found with every copy whole and touching the slab, and with no atom of the slab over about 1.8 Å from its site. It has to repeat with the cell, so an order that doesn't fit is missed. Copies may not come within bonding distance, of about 1.25 single bonds, except by metal, Si or B atoms, or as bare P. Nothing here tests a layer against breaking up, or against a compound of the film.", "known_errors": ["Against 9 binding energies of H, O and small molecules on Ru, Rh and Ir, derived from measurements, the mean absolute error was 0.33 eV (29% of the mean size) in rev-vdW-DF2, 0.49 (43%) in r²SCAN+rVV10, 0.33 (29%) in optB88-vdW and 0.29 (25%) in RPBE. In rev-vdW-DF2, all of them were too strong. RPBE's error is mostly that of NH₃ and two alkanes, which it binds too weakly or not at all. In rev-vdW-DF2, 7 differences between them of over 0.2 eV (0.61 on average) were 25% off, and 100% had the right sign. So rev-vdW-DF2 missed our pass mark (0.2 eV and 25%, with differences under 50% off and 85% right in sign). Trends between faces are barely tested. No measured case had a halogen, a precursor or a large ligand, or was on Mo or a compound.", "Against the 7 densest layers seen in vacuum on Ru and Rh, the mean absolute error was 0.10 of a layer (17% of the mean size) in rev-vdW-DF2, 0.14 (23%) in r²SCAN+rVV10, 0.10 (17%) in optB88-vdW and 0.08 (14%) in RPBE. Ours end where one more molecule binds by under 30 kT, partly at assumed temperatures, and Cl's and Br's were 56% and 31% too dense in rev-vdW-DF2, though slow sticking may limit the measured ones. Against 2 measured falls of binding with coverage on Ru, the mean absolute error was 0.18 eV (41% of the mean size) in rev-vdW-DF2, 0.15 (34%) in r²SCAN+rVV10, 0.18 (40%) in optB88-vdW and 0.07 (16%) in RPBE. So rev-vdW-DF2 met our pass mark (20% in the layers, and 0.2 eV and 50% in the falls). No measured case was of a large ligand, or on Mo or a compound.", "For 42 random fragments and faces, a search twice as long from another seed differed by 0.010 eV a copy on average over 216 counts (4% of their mean change with coverage), and 0.24 at worst, where no atom of the slab had moved by over 0.8 Å. Where one had, it was 0.037 eV a copy on average over 69 counts (11% of their mean change with coverage), and 0.23 at worst.", "In 54 random cases with no spin in the narrower cells, VASP's r²SCAN+rVV10 gave the changes in a copy's mean energy with coverage within 0.011 eV of this program's on average (2.4% of their mean size), and 0.05 eV at worst."], "search": "At each count the learned potential PET-MAD began 80 to 112 relaxations, of ordered and random arrangements and of changes to the lowest. Another learned potential also ranked the lowest, with short anneals. DFT relaxed up to 4 of each count, and a lower one may exist.", "reaction": "NH3(g) → NH2* + 0.5 H2(g)", "how_to_read": "A further copy's energy is the mean for those added since the row before. Structures have z from the clean slab's highest atom. Distances between copies leave out H. Only the last listed copy vibrates, with everything else still, and it needn't be a typical one.", "clean_face_in_rev-vdW-DF2": {"sides_Å": [[11.72, 0.0], [-5.55, 10.32]], "repeats_of_its_smallest_cell": 5, "work_function_eV": 3.87, "highest_atoms_Å": "Ni -1.27 9.65 -1.27; Ni 0.83 1.39 -1.27; Ni 2.19 7.58 -1.27; Ni 5.64 5.52 -1.28; Ni 9.09 3.45 -1.27; Ni 6.43 2.92 -1.21; Ni 2.98 4.98 -1.21; Ni 9.88 0.86 -1.21; Ni -3.93 9.11 -1.21; Ni -0.48 7.05 -1.21; Al 5.34 1.11 0.00; Al 1.90 3.17 0.00; Al 3.25 9.36 0.00; Al 6.70 7.30 0.00; Al -1.56 5.23 0.00; Al 7.98 1.59 -0.06; Al 4.53 3.67 -0.06; Al 5.88 9.85 -0.06; Al -2.38 7.78 -0.06; Al 1.07 5.72 -0.06; Al 0.63 8.89 -0.01; Al 2.72 0.63 0.00; Al 4.08 6.82 0.00; Al 7.53 4.76 -0.01; Al -0.73 2.70 -0.01"}, "layers": [{"copies": 1, "per_nm²": 0.8, "each_further_copy_eV": {"rev-vdW-DF2": -1.64, "r²SCAN+rVV10": -1.73, "optB88-vdW": -1.7, "RPBE": -1.3, "range": "0.43 eV, 27% of their mean size (0.09 eV without RPBE)", "signs": "agree"}, "in_rev-vdW-DF2": {"copies_by_their_bonds": {"N to 2 Al": 1}, "bonds_to_the_slab_Å": {"N–Al": "2.01 to 2.02"}, "mean_bader_charge_e": -0.87, "work_function_eV": 3.59, "largest_move_of_a_slab_atom_Å": 0.39, "the_last_copy's_wavenumbers_cm-1": "182 295 437 574 773 794 1494 3314 3403", "structure_Å": "N 4.34 5.29 1.65; H 3.54 5.07 2.26; H 5.13 5.52 2.26"}}, {"copies": 5, "per_nm²": 4.1, "each_further_copy_eV": {"rev-vdW-DF2": -1.29, "r²SCAN+rVV10": -1.33, "optB88-vdW": -1.37, "RPBE": -0.88, "range": "0.49 eV, 40% of their mean size (0.08 eV without RPBE)", "signs": "agree"}, "mean_of_all_copies_eV": {"rev-vdW-DF2": -1.36, "r²SCAN+rVV10": -1.41, "optB88-vdW": -1.43, "RPBE": -0.96}, "in_rev-vdW-DF2": {"copies_by_their_bonds": {"N to 2 Al": 5}, "bonds_to_the_slab_Å": {"N–Al": "2.04 to 2.05"}, "to_the_nearest_other_copy_Å": "4.02", "mean_bader_charge_e": -0.89, "work_function_eV": 2.82, "largest_move_of_a_slab_atom_Å": 0.32, "the_last_copy's_wavenumbers_cm-1": "184 264 407 555 770 777 1486 3292 3386", "structure_Å": "N -2.56 9.41 1.63; H -1.76 9.63 2.23; H -3.36 9.21 2.23; N 0.89 7.35 1.63; H 1.70 7.57 2.23; H 0.10 7.14 2.24; N 4.35 5.29 1.63; H 5.15 5.51 2.23; H 3.55 5.08 2.24; N -0.46 1.16 1.63; H 0.34 1.38 2.23; H -1.26 0.95 2.24; N 7.80 3.22 1.63; H 8.60 3.44 2.23; H 7.00 3.02 2.24"}}, {"copies": 7, "per_nm²": 5.8, "each_further_copy_eV": {"rev-vdW-DF2": -0.78, "r²SCAN+rVV10": -0.83, "optB88-vdW": -0.87, "RPBE": -0.3, "range": "0.57 eV, 82% of their mean size (0.09 eV without RPBE)", "signs": "agree"}, "mean_of_all_copies_eV": {"rev-vdW-DF2": -1.19, "r²SCAN+rVV10": -1.25, "optB88-vdW": -1.27, "RPBE": -0.77}, "in_rev-vdW-DF2": {"copies_by_their_bonds": {"N to 2 Al": 6, "N to 1 Al": 1}, "bonds_to_the_slab_Å": {"N–Al": "1.88 to 2.06"}, "to_the_nearest_other_copy_Å": "3.16 to 3.85", "mean_bader_charge_e": -0.89, "work_function_eV": 2.67, "largest_move_of_a_slab_atom_Å": 0.51, "the_last_copy_is_bonded": "N to 1 Al", "the_last_copy's_wavenumbers_cm-1": "117 134 326 376 488 593 1484 3381 3477", "structure_Å": "N 4.31 5.50 1.65; H 3.50 5.35 2.26; H 5.14 5.65 2.24; N -0.44 0.90 1.65; H 0.38 1.10 2.23; H -1.21 0.65 2.28; N -2.60 9.42 1.63; H -3.39 9.20 2.26; H -1.79 9.65 2.23; N 4.86 2.40 1.51; H 5.65 2.59 2.15; H 4.03 2.19 2.09; N 0.94 7.36 1.63; H 1.73 7.60 2.25; H 0.14 7.16 2.23; N -1.11 3.98 1.47; H -1.99 3.90 2.01; H -0.34 4.20 2.12; N 7.44 4.51 2.03; H 7.48 3.64 2.57; H 7.73 5.29 2.62"}}, {"copies": 10, "per_nm²": 8.3, "each_further_copy_eV": {"rev-vdW-DF2": -0.81, "r²SCAN+rVV10": -0.92, "optB88-vdW": -0.89, "RPBE": -0.31, "range": "0.61 eV, 83% of their mean size (0.11 eV without RPBE)", "signs": "agree"}, "mean_of_all_copies_eV": {"rev-vdW-DF2": -1.08, "r²SCAN+rVV10": -1.15, "optB88-vdW": -1.16, "RPBE": -0.63}, "in_rev-vdW-DF2": {"copies_by_their_bonds": {"N to 2 Al": 7, "N to 1 Al": 3}, "bonds_to_the_slab_Å": {"N–Al": "1.87 to 2.07"}, "to_the_nearest_other_copy_Å": "2.87 to 3.18", "mean_bader_charge_e": -0.88, "work_function_eV": 2.42, "largest_move_of_a_slab_atom_Å": 0.51, "the_last_copy_is_bonded": "N to 2 Al", "the_last_copy's_wavenumbers_cm-1": "228 280 424 547 666 714 1500 3308 3399", "structure_Å": "N 0.65 10.01 1.38; H 1.49 10.34 1.87; H -0.01 9.63 2.07; N -1.12 3.96 1.50; H -0.39 4.28 2.15; H -1.98 3.73 2.02; N -2.07 8.21 2.03; H -2.90 8.50 2.56; H -1.53 7.57 2.61; N 1.24 6.28 2.05; H 0.45 6.77 2.46; H 1.58 5.61 2.75; N 8.19 1.98 2.07; H 7.40 2.36 2.59; H 8.83 1.53 2.72; N 3.64 8.09 1.52; H 4.35 8.29 2.22; H 2.76 7.80 1.99; N 7.44 6.07 1.35; H 8.30 6.39 1.81; H 6.76 5.87 2.10; N 3.67 1.04 1.50; H 3.72 0.23 2.14; H 3.42 1.88 2.02; N -0.18 0.93 1.74; H 0.68 1.11 2.27; H -0.91 0.67 2.42; N 4.34 5.03 1.66; H 3.47 4.83 2.17; H 5.07 5.11 2.38"}}, {"copies": 12, "per_nm²": 9.9, "each_further_copy_eV": {"rev-vdW-DF2": -0.56, "r²SCAN+rVV10": -0.62, "optB88-vdW": -0.67, "RPBE": 0.06, "range": "0.73 eV, 153% of their mean size (0.11 eV without RPBE)", "signs": "differ, but only by RPBE's"}, "mean_of_all_copies_eV": {"rev-vdW-DF2": -0.99, "r²SCAN+rVV10": -1.06, "optB88-vdW": -1.08, "RPBE": -0.52}, "in_rev-vdW-DF2": {"copies_by_their_bonds": {"N to 2 Al": 7, "N to 1 Al": 5}, "bonds_to_the_slab_Å": {"N–Al": "1.88 to 2.04"}, "to_the_nearest_other_copy_Å": "2.88 to 3.08", "mean_bader_charge_e": -0.86, "work_function_eV": 2.63, "largest_move_of_a_slab_atom_Å": 0.47, "the_last_copy_is_bonded": "N to 1 Al", "the_last_copy's_wavenumbers_cm-1": "166 178 407 437 476 626 1490 3369 3461", "structure_Å": "N 3.53 8.26 1.40; H 4.09 8.56 2.20; H 2.66 7.85 1.78; N 2.50 0.49 1.95; H 3.23 0.06 2.52; H 2.14 1.30 2.46; N -1.92 8.02 2.03; H -2.64 8.38 2.66; H -1.62 7.12 2.42; N 4.46 5.40 1.66; H 3.75 5.25 2.39; H 5.37 5.56 2.12; N 8.08 1.78 2.04; H 8.19 2.65 2.56; H 8.35 1.00 2.64; N -1.08 4.17 1.42; H -0.32 4.52 2.01; H -1.94 4.07 2.00; N 0.39 9.92 1.41; H 1.14 10.18 2.05; H -0.40 9.49 1.94; N 1.24 6.31 1.99; H 0.51 6.86 2.44; H 1.65 5.69 2.69; N 4.83 2.41 1.45; H 5.67 2.47 2.04; H 4.04 2.11 2.04; N -0.52 1.15 1.68; H 0.19 1.28 2.40; H -1.43 1.05 2.15; N 6.40 8.49 1.39; H 7.27 8.83 1.84; H 5.79 8.18 2.16; N 7.59 4.80 2.03; H 7.89 5.68 2.45; H 6.99 4.30 2.70"}}, {"copies": 13, "per_nm²": 10.8, "mean_of_all_copies_eV": {"rev-vdW-DF2": -0.96, "r²SCAN+rVV10": -1.03, "optB88-vdW": -1.05, "RPBE": -0.47}, "in_rev-vdW-DF2": {"copies_by_their_bonds": {"N to 2 Al": 8, "N to 1 Al": 5}, "bonds_to_the_slab_Å": {"N–Al": "1.88 to 2.11"}, "to_the_nearest_other_copy_Å": "2.90 to 3.18", "mean_bader_charge_e": -0.86, "work_function_eV": 2.48, "largest_move_of_a_slab_atom_Å": 1.16, "the_last_copy_is_bonded": "N to 2 Al", "the_last_copy's_wavenumbers_cm-1": "232 399 432 563 728 750 1499 3305 3400", "structure_Å": "N 4.40 4.36 1.75; H 3.70 3.95 2.38; H 5.33 4.38 2.20; N 0.25 8.52 2.01; H 0.41 9.30 2.65; H -0.62 8.06 2.32; N 3.75 0.83 1.49; H 3.97 -0.02 2.04; H 3.57 1.60 2.13; N 6.35 10.34 2.02; H 5.81 9.78 2.69; H 7.30 10.41 2.38; N 0.72 3.10 1.40; H 0.80 2.27 2.01; H 0.40 3.90 1.96; N 5.18 7.19 1.51; H 4.73 8.07 1.84; H 5.59 6.72 2.33; N 2.08 6.17 1.74; H 1.68 7.04 2.13; H 1.95 5.43 2.44; N -3.52 7.51 1.34; H -3.12 6.77 1.94; H -3.79 8.32 1.92; N -1.33 5.41 1.90; H -0.67 6.05 2.34; H -1.91 4.98 2.63; N 7.27 4.53 2.03; H 7.41 5.38 2.58; H 7.76 3.78 2.53; N 6.79 1.24 1.42; H 6.53 2.02 2.04; H 7.11 0.45 2.00; N 3.26 9.33 1.85; H 2.64 8.74 2.41; H 3.62 10.08 2.44; N 9.64 2.24 1.67; H 10.05 1.48 2.24; H 9.57 3.06 2.28"}}, {"copies": 14, "per_nm²": 11.6, "mean_of_all_copies_eV": {"rev-vdW-DF2": -0.87, "r²SCAN+rVV10": -0.94, "optB88-vdW": -0.95, "RPBE": -0.36}, "in_rev-vdW-DF2": {"copies_by_their_bonds": {"N to 2 Al": 9, "N to 1 Al": 5}, "bonds_to_the_slab_Å": {"N–Al": "1.90 to 2.06"}, "to_the_nearest_other_copy_Å": "2.64 to 3.08", "mean_bader_charge_e": -0.86, "work_function_eV": 2.43, "largest_move_of_a_slab_atom_Å": 1.1, "the_last_copy_is_bonded": "N to 1 Al", "the_last_copy's_wavenumbers_cm-1": "243 265 448 477 586 673 1481 3354 3467", "structure_Å": "N 0.47 8.48 2.03; H 1.05 9.02 2.67; H 0.24 7.59 2.46; N 4.21 8.16 1.33; H 5.14 8.44 1.63; H 3.66 8.06 2.20; N -0.88 2.16 2.08; H -1.58 1.51 2.43; H -0.83 2.93 2.75; N -5.03 10.00 1.73; H -5.39 10.78 2.30; H -4.96 9.16 2.30; N 2.34 6.15 1.49; H 1.96 6.97 1.99; H 2.60 5.45 2.18; N -2.38 8.89 1.77; H -1.39 8.97 2.10; H -2.93 8.46 2.51; N 4.72 4.28 2.05; H 5.55 4.21 2.64; H 3.92 4.00 2.63; N 2.44 1.80 1.51; H 3.29 1.93 2.07; H 1.61 1.92 2.10; N 7.04 6.20 1.47; H 6.16 6.04 1.98; H 7.81 6.37 2.13; N 0.44 4.12 0.90; H 1.18 3.72 1.51; H -0.19 4.60 1.59; N -1.67 5.57 1.92; H -1.48 6.48 2.33; H -2.26 5.05 2.59; N 7.84 3.23 1.69; H 7.12 2.88 2.32; H 8.71 3.33 2.24; N 8.06 0.31 1.30; H 8.72 0.37 2.09; H 7.10 0.38 1.72; N 5.36 1.13 1.86; H 5.29 2.01 2.37; H 4.98 0.38 2.43"}}, {"copies": 16, "per_nm²": 13.2, "mean_of_all_copies_eV": {"rev-vdW-DF2": -0.72, "r²SCAN+rVV10": -0.78, "optB88-vdW": -0.81, "RPBE": -0.19}, "in_rev-vdW-DF2": {"copies_by_their_bonds": {"N to 2 Al": 10, "N to 1 Al": 6}, "bonds_to_the_slab_Å": {"N–Al": "1.90 to 2.13"}, "to_the_nearest_other_copy_Å": "2.69 to 2.94", "mean_bader_charge_e": -0.85, "work_function_eV": 2.63, "largest_move_of_a_slab_atom_Å": 1.59, "the_last_copy_is_bonded": "N to 1 Al", "the_last_copy's_wavenumbers_cm-1": "226 282 465 536 575 674 1481 3355 3468", "structure_Å": "N -4.10 8.69 2.75; H -3.70 8.41 3.65; H -4.68 9.51 2.93; N 8.67 1.86 1.67; H 8.23 2.64 2.19; H 8.56 1.01 2.23; N -1.40 4.13 1.51; H -0.78 4.42 2.27; H -2.33 4.13 1.94; N 5.65 6.90 1.34; H 5.92 5.94 1.59; H 5.99 7.49 2.13; N 4.25 3.95 1.97; H 4.58 4.77 2.48; H 4.63 3.14 2.47; N -1.21 8.82 1.81; H -1.05 9.75 2.22; H -1.01 8.13 2.55; N 1.60 9.31 1.26; H 1.20 10.18 1.73; H 1.80 8.68 2.04; N 0.06 6.38 2.89; H 0.25 5.63 3.57; H 0.43 7.21 3.38; N 5.67 1.23 1.92; H 6.33 1.92 2.27; H 4.87 1.19 2.55; N 7.28 4.35 1.97; H 7.57 4.97 2.73; H 6.37 3.96 2.26; N -2.66 6.61 1.34; H -1.97 6.52 2.11; H -3.52 6.20 1.71; N 2.78 6.54 1.79; H 2.89 7.40 2.34; H 3.05 5.80 2.44; N -0.16 1.30 1.72; H -0.52 1.07 2.66; H 0.86 1.50 1.84; N 1.38 4.15 1.44; H 2.35 4.07 1.84; H 0.79 3.57 2.04; N 4.51 9.36 1.33; H 4.69 8.48 1.81; H 4.27 10.03 2.06; N 2.61 1.19 1.90; H 2.51 0.48 2.63; H 3.05 2.03 2.26"}}, {"copies": 17, "per_nm²": 14.1, "mean_of_all_copies_eV": {"rev-vdW-DF2": -0.5, "r²SCAN+rVV10": -0.58, "optB88-vdW": -0.58, "RPBE": 0.06}, "in_rev-vdW-DF2": {"copies_by_their_bonds": {"N to 2 Al": 8, "N to 1 Al": 7, "N to 3 Al": 2}, "bonds_to_the_slab_Å": {"N–Al": "1.87 to 2.12"}, "to_the_nearest_other_copy_Å": "2.52 to 2.84", "mean_bader_charge_e": -0.87, "work_function_eV": 2.7, "largest_move_of_a_slab_atom_Å": 1.31, "the_last_copy_is_bonded": "N to 1 Al", "the_last_copy's_wavenumbers_cm-1": "235 299 346 450 622 738 1546 3414 3510", "structure_Å": "N 5.00 8.33 0.68; H 5.50 8.11 1.56; H 4.13 8.81 1.10; N 1.02 7.55 1.93; H 2.03 7.53 2.15; H 0.52 7.14 2.73; N 1.68 4.92 1.40; H 2.64 4.66 1.68; H 1.08 4.76 2.22; N 4.47 3.92 2.00; H 4.72 3.09 2.54; H 4.67 4.76 2.55; N 2.75 9.75 1.55; H 2.14 9.24 2.19; H 3.10 10.59 2.01; N 7.51 7.35 1.28; H 7.62 6.50 1.86; H 7.47 8.18 1.88; N 5.85 10.20 2.15; H 5.04 9.78 2.62; H 6.09 11.03 2.69; N 7.47 4.71 1.87; H 7.94 3.95 2.37; H 6.54 4.79 2.28; N 3.70 2.05 0.34; H 3.23 2.46 1.16; H 3.21 2.33 -0.53; N 0.63 2.55 1.35; H 1.11 1.66 1.53; H 0.43 2.99 2.26; N 6.72 1.95 1.21; H 6.92 1.50 2.11; H 6.51 2.93 1.44; N -0.34 10.29 1.90; H 0.30 10.44 2.68; H -1.31 10.27 2.26; N -1.70 7.94 1.89; H -2.20 8.56 2.53; H -1.70 6.98 2.24; N -1.37 4.98 1.95; H -2.27 5.17 2.40; H -0.63 5.39 2.53; N 9.53 2.28 1.65; H 9.71 3.18 2.13; H 9.91 1.52 2.23; N 2.45 0.27 2.06; H 2.69 1.06 2.66; H 1.62 -0.18 2.46; N 3.76 6.69 2.16; H 4.37 7.23 2.76; H 3.27 6.02 2.75"}}, {"copies": 18, "per_nm²": 14.9, "mean_of_all_copies_eV": {"rev-vdW-DF2": -0.32, "r²SCAN+rVV10": -0.38, "optB88-vdW": -0.39, "RPBE": 0.26}, "in_rev-vdW-DF2": {"copies_by_their_bonds": {"N to 2 Al": 8, "N to 1 Al": 7, "N to 3 Al": 2, "H to 1 Al; N to 3 Al and 1 Ni": 1}, "bonds_to_the_slab_Å": {"H–Al": "2.02", "N–Al": "1.88 to 2.48", "N–Ni": "2.04"}, "to_the_nearest_other_copy_Å": "2.52 to 2.83", "mean_bader_charge_e": -0.86, "work_function_eV": 2.64, "largest_move_of_a_slab_atom_Å": 1.36, "the_last_copy_is_bonded": "N to 1 Al", "the_last_copy's_wavenumbers_cm-1": "251 321 480 555 703 788 1557 3266 3407", "structure_Å": "N -0.42 10.38 1.98; H 0.26 10.52 2.74; H -1.36 10.29 2.40; N 5.77 10.27 2.18; H 6.04 11.09 2.73; H 4.95 9.87 2.64; N 3.54 1.92 0.32; H 3.07 2.32 1.15; H 2.92 2.05 -0.53; N 0.67 2.58 1.34; H 0.47 3.00 2.25; H 1.10 1.66 1.50; N -1.76 7.95 1.85; H -2.30 8.57 2.47; H -1.68 7.01 2.24; N 7.49 7.43 1.26; H 7.68 6.59 1.85; H 7.48 8.26 1.86; N 4.39 3.75 1.95; H 4.57 2.89 2.47; H 4.36 4.52 2.61; N 1.61 5.01 1.49; H 2.57 4.75 1.75; H 1.03 4.84 2.32; N 6.70 1.94 1.16; H 6.91 1.49 2.06; H 6.45 2.90 1.40; N 4.94 8.39 0.72; H 5.40 8.24 1.63; H 4.08 8.95 1.06; N 9.55 2.31 1.62; H 9.77 3.20 2.10; H 9.94 1.53 2.17; N 0.90 7.64 1.95; H 1.91 7.62 2.25; H 0.37 7.25 2.73; N 2.69 9.82 1.52; H 2.14 9.28 2.18; H 3.04 10.65 1.99; N 5.39 5.84 0.69; H 5.98 6.37 1.36; H 5.34 4.95 1.22; N -1.36 5.00 1.95; H -2.25 5.22 2.41; H -0.62 5.41 2.53; N 3.50 6.90 2.46; H 3.06 6.20 3.05; H 4.23 7.36 3.02; N 7.55 4.67 1.87; H 8.11 3.93 2.28; H 6.67 4.65 2.39; N 2.36 0.17 2.13; H 1.48 -0.21 2.50; H 2.61 0.98 2.70"}}], "denser_layers": "With 19 copies PET-MAD's relaxations left no such layer: two copies came within bonding distance (30 starts); one of the slab's atoms left its site (2 starts). DFT didn't try that count. ", "lower_structures": ["In rev-vdW-DF2, with 17 in the cell, a start in which one of the slab's atoms left its site ended 4.88 eV a cell lower, so that layer is at best metastable.", "In rev-vdW-DF2, with 18 in the cell, a start in which one of the slab's atoms left its site ended 5.72 eV a cell lower, so that layer is at best metastable."], "whether_the_methods_agree_on_further_copies": {"margin_eV": 0.05, "on_each_member's_sign": {"agree": 4, "disagree": 1}, "on_each_pair's_order": {"agree": 9, "disagree": 0, "too_close_to_tell": 1}}, "doubts": ["Some of these results are doubtful; see the notes after them."], "notes_on_the_results": {"doubts": ["With 13, 14, 16, 17, 18 in the cell, atoms of the slab move by up to 1.6 Å, which the listed structures don't show. So those energies include a lifting of atoms or a rebuilding of the face, which wasn't searched for itself. They can lie several eV a cell above the lowest, so no further copy's energy is listed between such a row and the next."]}, "run_times": ["a search for a fragment's layers with the learned potential PET-MAD (150 atoms): 8,469 s on 16 vCPUs (Intel Xeon).", "anneals by molecular dynamics, and relaxations with a learned potential, and not DFT, 10 runs (93 to 144 atoms): 91 to 141 s each on one shared H100.", "relaxations with a learned potential, and not DFT, 10 runs (93 to 144 atoms): 1 to 7 s each on one shared H100.", "rev-vdW-DF2 relaxation of a slab in our DFT code, 40 runs (90 to 144 atoms): 31 to 887 s each on 16 vCPUs (AMD EPYC, Intel Xeon).", "rev-vdW-DF2 single point on a slab in our DFT code, with a search for lower electronic states, 12 runs (90 to 144 atoms): 43 to 889 s each on 16 vCPUs (AMD EPYC, Intel Xeon).", "r²SCAN+rVV10 single point on a slab in our DFT code, with a search for lower electronic states, 11 runs (90 to 144 atoms): 128 to 516 s each on 16 vCPUs (AMD EPYC, Intel Xeon).", "optB88-vdW single point on a slab in our DFT code, with a search for lower electronic states, 11 runs (90 to 144 atoms): 32 to 183 s each on 16 vCPUs (AMD EPYC, Intel Xeon).", "RPBE single point on a slab in our DFT code, with a search for lower electronic states, 11 runs (90 to 144 atoms): 31 to 100 s each on 16 vCPUs (AMD EPYC, Intel Xeon).", "rev-vdW-DF2 force constants of an adsorbate by finite differences in our DFT code, 10 runs (93 to 144 atoms): 234 to 864 s each on 16 vCPUs (AMD EPYC, Intel Xeon)."]}